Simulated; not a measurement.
{"material": "amorphous SiO₂/largely crystalline HfO₂ with an oxide layer of 75% W and 25% Ge", "family": "dipole layers between amorphous silica and largely crystalline hafnia", "design": {"dopant": "W", "codopant": "Ge", "share": 25}, "added_cations_1e14_per_cm2": {"Ge": 1.81, "W": 5.44}, "method": "Learned potentials made this structure. NEP89 quenched the two films, and PET-MAD relaxed them, and then, with every mass set to 25 u, melted the middle of the stack at 5000 K, held it at 3200 K for 4.5 ps, cooled it to 1400 K in 9 ps and then to 100 K, and relaxed it. r²SCAN at 500 eV (PAW, Γ point, dipole correction) then relaxed it for up to 12 steps, towards 0.12 eV/Å. Atoms tagged 0 stayed where the potentials put them, and those tagged 2 moved as one body. The undoped stacks' and crystalline oxides' values were calculated beforehand in the DFT code, with the same PAW files. A threshold shift is the vacuum step of a blank, which is the same stack with a layer of HfO₂, less this stack's.", "check_against_measurements": "This method missed its check: for six elements, differences between mean shifts were 0.32 V off, where 0.25 was allowed and predicting no change gives 0.44. That supports a large change's direction, and not its size. The other quantities are unchecked. No measured shift was compared for Ge. No measured shift was compared for W.", "limits": "There is no silicon channel, gate metal or fixed charge, and the layer was put at the interface by hand. The potentials have no explicit long-range electrostatics. PET-MAD's energies favour large dipoles more than r²SCAN's do, so it probably exaggerates differences between layers. The slab's free faces can set its gap. The melt's height is fixed by an assumed volume for each oxide, which the added thickness mostly repeats.", "note": "This is one small glass. Its step scatters from glass to glass by 0.6 to 1.2 V, depending on the layer, so only the mean of many is a prediction. A state's shares are as the DFT code divides it among the atoms, and another division would give other shares.", "zero_of_the_shifts": "The blank only adds HfO₂ to HfO₂, which should shift nothing, yet its vacuum step lies 0.26 ± 0.05 V from that of the stack with no layer, for an unknown cause. So the zero of these shifts is unsure by about that much, and those from the blank were mostly more negative than the measured ones.", "threshold_shift_of_all_cells_V": {"mean": -0.291, "standard_error": 0.09, "cells": 120, "mean_from_the_stack_with_no_layer": -0.028}, "r2SCAN": {"vacuum_step_hafnia_less_silica_eV": -1.514, "slab_gap_eV": 2.56, "highest_filled_state_shares": {"O": 0.96, "Si": 0.0, "Hf": 0.04, "Ge": 0.0, "W": 0.0}, "lowest_empty_state_shares": {"O": 0.35, "Si": 0.0, "Hf": 0.02, "Ge": 0.0, "W": 0.63}, "threshold_shift_V": 0.238, "largest_force_left_eV_per_angstrom": 0.115, "dopants": {"Ge": {"effective_coordination_number": 3.99, "oxygen_bond_angstrom": 1.743, "share_of_its_oxygens_on_Si": 0.5, "share_of_its_oxygens_on_Hf": 0.25}, "W": {"effective_coordination_number": 4.78, "oxygen_bond_angstrom": 1.851, "share_of_its_oxygens_on_Si": 0.15, "share_of_its_oxygens_on_Hf": 0.5}}, "Si_O_Si_bridges": 43, "oxygens_on_one_Si": 10, "O_O_bonds": 0}, "structure_from_the_learned_potentials": {"cell_angstrom": [10.5, 10.5, 30.0], "elements": "O O O O O O Si O Si Si Si O O O O O Si Si Si O O O O O O Si Si Si O O O Si O O O O Si O O O O Si O O O O Si Si O O Si Si O O Si O O O O O Si Si Si Si O O O Si O O O Si O O Hf O O Hf Hf Hf O O O Hf O O O O Hf O O O Hf O O Hf O O O O Hf O Hf O O Hf O O O O O O Hf Hf Hf O Hf Hf O O O Hf Hf O Hf O O O Hf O Hf O O O O O O O O Hf Hf O O Hf Ge O W O O O O O O O Ge O O O W O O W O O O O O W W O O O W O", "tags": "010001100100101110101101100111011110100001101111011100001100000110101010222211121121122122122121222111221222211122111111122211121211212121222211111111111111111111111111111111", "positions_angstrom": [[2.609, 7.785, 8.06], [6.292, 4.243, 13.415], [5.663, 5.964, 8.277], [4.306, 8.141, 6.112], [8.296, 1.01, 5.949], [7.149, 7.808, 11.612], [9.381, 4.287, 11.469], [8.242, 5.737, 7.272], [5.286, 4.387, 8.211], [7.791, 1.354, 15.216], [10.488, 8.053, 6.226], [6.395, 3.799, 7.202], [3.444, 3.031, 11.518], [2.153, 3.563, 5.492], [4.928, 4.104, 9.78], [1.245, 9.72, 9.269], [3.489, 4.337, 10.567], [8.825, 5.439, 5.786], [1.284, 8.141, 8.902], [3.838, 4.085, 7.549], [4.685, 1.146, 9.945], [3.346, 5.769, 11.345], [0.274, 1.742, 5.782], [8.023, 3.41, 11.577], [5.312, 9.468, 12.025], [6.728, 1.001, 6.279], [0.624, 3.317, 6.026], [3.832, 9.543, 12.623], [7.992, 6.962, 9.389], [9.966, 0.612, 10.666], [6.477, 1.127, 7.907], [5.696, 0.26, 9.044], [10.284, 4.283, 12.831], [6.789, 9.989, 9.972], [5.774, 1.992, 12.14], [6.797, 8.0, 7.296], [0.909, 3.454, 9.152], [1.538, 8.068, 5.708], [9.853, 0.628, 7.977], [2.889, 5.972, 6.037], [6.051, 10.086, 5.855], [2.234, 6.959, 11.57], [1.242, 1.876, 9.302], [4.785, 4.361, 5.132], [3.398, 0.55, 12.196], [2.183, 4.311, 9.615], [4.327, 1.674, 11.46], [0.318, 0.548, 9.29], [9.567, 6.902, 5.488], [10.152, 3.879, 10.108], [6.78, 9.382, 11.483], [8.467, 7.253, 10.875], [9.976, 4.324, 5.457], [4.895, 9.647, 8.177], [7.15, 6.618, 8.089], [6.222, 2.207, 5.295], [4.015, 9.319, 14.2], [1.375, 7.201, 10.212], [7.487, 4.775, 5.023], [0.604, 3.731, 7.581], [3.409, 4.463, 6.015], [5.507, 8.925, 6.858], [6.265, 3.812, 5.581], [6.954, 2.934, 12.719], [2.93, 8.367, 11.973], [0.049, 7.833, 7.878], [9.61, 8.397, 11.039], [2.859, 7.511, 6.477], [9.005, 5.883, 11.505], [9.984, 9.557, 5.877], [7.896, 10.195, 12.334], [9.77, 0.587, 6.37], [8.828, 3.535, 22.963], [1.836, 8.786, 22.97], [7.079, 10.199, 23.448], [3.579, 1.14, 24.977], [7.536, 0.366, 18.243], [3.491, 0.621, 19.155], [5.202, 8.828, 20.755], [5.33, 2.287, 24.551], [3.855, 7.41, 21.201], [3.574, 10.041, 21.263], [3.584, 8.831, 24.928], [1.856, 5.264, 20.619], [2.396, 9.251, 18.959], [1.832, 6.064, 23.16], [7.082, 6.39, 24.972], [10.486, 4.87, 21.375], [7.08, 4.949, 23.447], [1.831, 3.536, 22.966], [7.034, 4.708, 21.375], [5.334, 3.533, 22.964], [3.58, 10.199, 23.451], [9.16, 6.537, 19.792], [8.83, 8.784, 22.966], [4.941, 6.018, 20.09], [0.082, 6.39, 24.974], [5.329, 0.812, 23.162], [7.081, 1.141, 24.973], [5.664, 4.276, 19.234], [2.788, 7.385, 18.15], [4.761, 7.601, 18.892], [8.83, 2.287, 24.548], [3.582, 3.582, 24.922], [6.415, 4.777, 16.227], [1.833, 7.535, 24.552], [1.831, 0.814, 23.162], [0.08, 1.142, 24.975], [3.583, 6.388, 24.973], [5.268, 10.164, 19.181], [1.088, 3.766, 19.335], [3.742, 4.747, 21.324], [0.081, 10.201, 23.451], [3.581, 4.949, 23.446], [8.788, 3.957, 20.692], [8.857, 8.942, 19.288], [5.594, 3.089, 20.894], [4.89, 8.085, 15.426], [9.886, 2.126, 20.657], [2.064, 1.603, 17.838], [8.473, 6.614, 17.145], [5.332, 7.536, 24.548], [1.831, 2.287, 24.55], [0.08, 8.832, 24.926], [8.448, 7.996, 21.019], [4.098, 2.068, 20.301], [1.302, 7.178, 20.445], [8.831, 0.811, 23.16], [1.728, 9.029, 20.885], [5.329, 8.784, 22.963], [8.592, 0.528, 20.043], [7.263, 9.828, 21.222], [5.332, 6.061, 23.158], [8.46, 3.914, 18.781], [7.078, 8.832, 24.923], [0.71, 5.323, 15.25], [7.081, 3.583, 24.924], [6.61, 7.292, 20.786], [0.078, 3.583, 24.921], [0.081, 4.951, 23.448], [8.832, 7.536, 24.551], [8.832, 6.063, 23.16], [10.349, 9.782, 21.249], [6.907, 3.511, 17.62], [9.575, 9.952, 11.892], [7.806, 2.093, 13.796], [9.553, 7.45, 18.154], [0.072, 10.04, 13.302], [9.964, 1.03, 18.446], [1.698, 0.904, 20.282], [8.704, 10.493, 15.104], [8.561, 5.615, 14.393], [7.316, 2.087, 20.573], [1.728, 9.381, 15.476], [6.83, 5.361, 14.65], [0.432, 0.842, 15.889], [6.333, 0.69, 15.599], [3.861, 0.026, 17.044], [5.994, 0.194, 17.39], [9.868, 8.913, 16.862], [6.034, 8.934, 16.803], [2.258, 0.599, 16.095], [0.736, 6.897, 17.832], [5.974, 6.842, 14.421], [5.47, 1.965, 17.767], [3.093, 5.635, 19.034], [8.054, 2.411, 16.388], [10.35, 5.891, 13.925], [0.717, 1.996, 19.272], [10.091, 7.8, 14.505], [2.891, 1.575, 14.873], [3.449, 7.219, 16.35], [10.306, 9.538, 15.182], [1.206, 6.543, 12.763]]}, "structure_after_r2SCAN": {"cell_angstrom": [10.5, 10.5, 30.0], "elements": "O O O O O O Si O Si Si Si O O O O O Si Si Si O O O O O O Si Si Si O O O Si O O O O Si O O O O Si O O O O Si Si O O Si Si O O Si O O O O O Si Si Si Si O O O Si O O O Si O O Hf O O Hf Hf Hf O O O Hf O O O O Hf O O O Hf O O Hf O O O O Hf O Hf O O Hf O O O O O O Hf Hf Hf O Hf Hf O O O Hf Hf O Hf O O O Hf O Hf O O O O O O O O Hf Hf O O Hf Ge O W O O O O O O O Ge O O O W O O W O O O O O W W O O O W O", "tags": "010001100100101110101101100111011110100001101111011100001100000110101010222211121121122122122121222111221222211122111111122211121211212121222211111111111111111111111111111111", "positions_angstrom": [[2.609, 7.785, 8.06], [6.337, 4.054, 13.445], [5.663, 5.964, 8.277], [4.306, 8.141, 6.112], [8.296, 1.01, 5.949], [7.132, 7.735, 11.606], [9.375, 4.177, 11.441], [8.242, 5.737, 7.272], [5.286, 4.387, 8.211], [7.719, 1.108, 15.215], [10.488, 8.053, 6.226], [6.395, 3.799, 7.202], [3.491, 2.977, 11.541], [2.153, 3.563, 5.492], [4.944, 4.07, 9.774], [1.234, 9.682, 9.292], [3.508, 4.272, 10.573], [8.825, 5.439, 5.786], [1.281, 8.11, 8.902], [3.838, 4.085, 7.549], [4.674, 1.107, 9.945], [3.356, 5.713, 11.331], [0.274, 1.742, 5.782], [8.071, 3.235, 11.603], [5.332, 9.393, 12.104], [6.728, 1.001, 6.279], [0.624, 3.317, 6.026], [3.819, 9.446, 12.612], [8.001, 6.93, 9.389], [9.964, 0.532, 10.681], [6.477, 1.127, 7.907], [5.704, 0.246, 9.044], [10.344, 4.16, 12.756], [6.763, 9.946, 9.988], [5.8, 1.854, 12.139], [6.797, 8.0, 7.296], [0.911, 3.408, 9.14], [1.538, 8.068, 5.708], [9.853, 0.628, 7.977], [2.889, 5.972, 6.037], [6.051, 10.086, 5.855], [2.229, 6.891, 11.526], [1.236, 1.83, 9.305], [4.785, 4.361, 5.132], [3.416, 0.472, 12.217], [2.194, 4.23, 9.636], [4.339, 1.597, 11.474], [0.306, 0.508, 9.295], [9.567, 6.902, 5.488], [10.128, 3.828, 10.059], [6.772, 9.314, 11.489], [8.452, 7.162, 10.891], [9.976, 4.324, 5.457], [4.895, 9.647, 8.177], [7.15, 6.618, 8.089], [6.222, 2.207, 5.295], [3.894, 9.091, 14.177], [1.358, 7.121, 10.176], [7.487, 4.775, 5.023], [0.604, 3.731, 7.581], [3.409, 4.463, 6.015], [5.507, 8.925, 6.858], [6.265, 3.812, 5.581], [6.994, 2.758, 12.737], [2.933, 8.31, 11.87], [0.049, 7.833, 7.878], [9.617, 8.28, 11.075], [2.859, 7.511, 6.477], [8.941, 5.761, 11.511], [9.984, 9.557, 5.877], [7.909, 10.106, 12.325], [9.77, 0.587, 6.37], [8.713, 2.94, 23.026], [1.72, 8.191, 23.033], [6.963, 9.604, 23.511], [3.463, 0.545, 25.04], [7.316, 0.034, 18.099], [3.287, 0.059, 19.274], [5.163, 8.404, 20.72], [5.215, 1.692, 24.614], [3.716, 6.994, 21.196], [3.491, 9.543, 21.294], [3.469, 8.236, 24.991], [1.765, 4.596, 20.614], [2.319, 8.66, 19.019], [1.716, 5.469, 23.223], [6.966, 5.795, 25.035], [10.35, 4.288, 21.418], [6.965, 4.354, 23.51], [1.716, 2.941, 23.029], [6.887, 4.19, 21.434], [5.218, 2.938, 23.027], [3.464, 9.604, 23.515], [9.159, 6.259, 19.724], [8.715, 8.189, 23.029], [4.891, 5.592, 20.191], [-0.033, 5.795, 25.038], [5.214, 0.217, 23.226], [6.966, 0.546, 25.036], [5.547, 3.871, 19.266], [2.75, 6.84, 18.152], [4.719, 7.133, 18.936], [8.714, 1.692, 24.611], [3.466, 2.986, 24.985], [6.45, 4.575, 16.255], [1.717, 6.94, 24.615], [1.716, 0.218, 23.225], [-0.035, 0.546, 25.038], [3.467, 5.793, 25.036], [5.158, 9.8, 19.188], [0.913, 3.18, 19.366], [3.677, 4.228, 21.376], [-0.035, 9.606, 23.514], [3.466, 4.354, 23.509], [8.633, 3.389, 20.791], [8.662, 8.614, 19.242], [5.34, 2.656, 20.902], [4.732, 7.742, 15.334], [9.622, 1.518, 20.686], [1.881, 1.114, 17.95], [8.437, 6.341, 17.072], [5.216, 6.941, 24.611], [1.715, 1.692, 24.613], [-0.036, 8.237, 24.989], [8.461, 7.625, 21.012], [3.856, 1.644, 20.241], [1.233, 6.467, 20.464], [8.715, 0.216, 23.223], [1.739, 8.26, 20.961], [5.214, 8.189, 23.026], [8.226, 0.122, 19.894], [7.158, 9.381, 21.253], [5.216, 5.466, 23.221], [8.335, 3.494, 18.885], [6.963, 8.237, 24.986], [0.772, 5.166, 15.167], [6.965, 2.988, 24.987], [6.545, 6.856, 20.824], [-0.038, 2.988, 24.984], [-0.035, 4.356, 23.511], [8.716, 6.941, 24.614], [8.716, 5.468, 23.224], [10.316, 8.896, 21.332], [6.816, 3.245, 17.632], [9.58, 9.85, 11.89], [7.812, 1.884, 13.815], [9.492, 7.174, 18.106], [0.059, 9.892, 13.317], [9.758, 0.569, 18.404], [1.445, 0.295, 20.347], [8.639, 10.25, 15.116], [8.607, 5.387, 14.389], [7.026, 1.623, 20.545], [1.655, 9.16, 15.506], [6.881, 5.16, 14.682], [0.364, 0.682, 15.83], [6.246, 0.419, 15.509], [3.726, -0.273, 17.128], [5.746, -0.06, 17.258], [9.833, 8.682, 16.849], [5.799, 8.662, 16.683], [2.139, 0.381, 16.13], [0.673, 6.605, 17.8], [6.012, 6.629, 14.413], [5.379, 1.726, 17.607], [3.022, 5.102, 19.068], [7.959, 2.138, 16.409], [10.374, 5.731, 13.869], [0.505, 1.416, 19.334], [10.019, 7.613, 14.449], [2.888, 1.416, 15.024], [3.388, 6.798, 16.334], [10.244, 9.315, 15.17], [1.217, 6.467, 12.731]]}, "run_times": ["melt and quench of 2 cells with the learned potential PET-MAD, 64 runs (174 atoms): 2,269 to 6,109 s each on 4 vCPUs (AMD EPYC, Intel Xeon).", "r²SCAN relaxation, 127 runs (174 atoms): 127 to 1,361 s each on 16 vCPUs (AMD EPYC, Intel Xeon).", "HSE06 single point, 4 runs (174 atoms): 421 to 807 s each on 16 vCPUs (AMD EPYC, Intel Xeon)."]}